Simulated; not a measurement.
{"formula": "HfIr6Al5", "space_group": "Immm", "property": "optical response and colour of a metal", "method": {"name": "r²SCAN", "program": "dft", "known_error": "In our tests on 21 metals, its reflectance near 633 nm missed the measured one by 4 percentage points in the median, but by 19 to 28 in copper, TiN and AuAl₂, and in an earlier test by 38 in VN."}, "notes": ["The spectrum is that of independent particles, without local fields or spin–orbit coupling. The free electrons' damping isn't calculated, but taken as 0.1 eV. The transitions between bands are smeared by 0.1 eV, and their lifetimes, which would smooth peaks and dips, are left out.", "A reflectance is a flat surface's at normal incidence, and the colour is that of its mirror reflection in daylight. They and ε are means over polarisations. The film is free-standing and has that mean ε, and the sunlight is AM1.5G. The sphere is far smaller than the wavelength, and a value for a range is a mean over photon energy.", "The lowest plasmon is taken as the first energy at which ε₁ rises through zero with an ε₂ under 2, or under 5 if that zero is sharp. The strongest peak of energy loss can lie far higher. Over 8 eV ε₁ often grazes zero, so the plasmon can be many eV wide, and another zero could have counted. Its energy hasn't been tested against measurement."], "values": {"unscreened_plasma_energy_of_free_electrons_eV": 4.29, "least_unscreened_plasma_energy_over_polarisations_eV": 2.68, "polarisation_of_plasmon_and_onset": "along b", "lowest_plasmon_eV": 22.81, "interband_onset_eV": null, "reflectance_percent": {"450 nm": 41, "550 nm": 46, "633 nm": 51, "650 nm": 52}, "permittivity_at_633_nm": {"ε1": 3.9, "ε2": 13}, "interband_ε2": {"0.5 eV": 43, "0.75 eV": 39, "1 eV": 23, "1.25 eV": 19, "1.5 eV": 16, "2 eV": 13, "3 eV": 13, "5 eV": 10}, "colour_CIELAB": {"L*": 74, "a*": 2, "b*": 6, "C*": 6}, "sunlight_absorbed_by_an_opaque_piece_percent": 46, "daylight_through_a_10_nm_film_percent": 33, "width_of_hyperbolic_range_eV": 0.0, "absorption_of_a_small_sphere_in_water_um2_per_um3": {"400 to 700 nm": 15, "700 to 1350 nm": 4.6}, "mean_interband_ε2_from_800_to_2500_nm": 27}, "structure": {"cell": {"a": 4.191, "b": 6.456, "c": 12.579}, "sites": [["Hf", "2a", 0, 0, 0], ["Ir", "4h", 0, 0.2349, 0.5], ["Ir", "8l", 0, 0.2571, 0.1694], ["Al", "2d", 0.5, 0, 0.5], ["Al", "4i", 0, 0, 0.331], ["Al", "4j", 0.5, 0, 0.1668]], "relaxed_in": "r²SCAN", "starting_structure": "a calculated one from the Alexandria database"}, "ground_state": {"method": "r²SCAN", "program": "dft", "energy_above_hull_meV_per_atom": 40, "magnetic_order": "none"}, "notes_on_the_results": {"notes": ["The free electrons' plasma energy is 4.29 eV (3.0 along a, 6.2 along b and 2.7 along c). The plasmon is given for light polarised along b, where the crystal conducts best. That polarisation's ε₁ first rises through zero at 2.61 eV, but with an ε₂ of 7.6 that is too damped to count as a plasmon. The lowest zero that is sharp, or has little loss, is the plasmon at 22.81 eV.", "For light polarised along b, the ε₂ of the transitions between bands is already over 1 at 0.3 eV, the lowest energy that is looked at, so no onset is given. A clear window, in which it stays under 1 just above the plasmon, is looked for only where the plasmon lies under 5 eV.", "At 633 nm, by axis, ε is 11 + 14i along a, −8.5 + 9.3i along b and 9.7 + 17i along c. Depending on the polarisation, it reflects 42% along a, 65% along b and 46% along c, a contrast of 23 points.", "The absorption of a small sphere of it in water has no strong, clear peak between 0.5 and 5 eV, but rises to 42 μm² per μm³ by 5 eV. The sphere's plasmon needs ε₁ near −3.5 and a small ε₂.", "From 0.54 eV to 2.60 eV, ε₁ is negative for one polarisation and positive for another, and that is the widest of several such stretches. But to count as hyperbolic it has to be larger in size than ε₂ in both, and no such range is 0.05 eV wide. Within that stretch it comes nearest at 1.96 eV, where ε is 11 + 14i along a, −8.4 + 9.3i along b and 9.7 + 17i along c."]}, "run_times": {"this_property": ["r²SCAN single point with independent-particle optics (12 atoms, 432 k-points, 162 bands, k·p interpolation between the k-points): 5.0 min on 4 vCPUs (Intel Xeon)."]}}